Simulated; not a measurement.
{"formula": "KPuO2(AsO4)", "space_group": "P-1", "property": "effective masses", "method": {"name": "r²SCAN without spin–orbit coupling or phonons, as the bare bands' conductivity masses, averaged over each edge's carriers at 300 K", "program": "The DFT code and BoltzTraP2 26.3.1"}, "notes": ["A carrier's mass is the harmonic mean over directions.", "The distance to the next band is the least at one k-point, among the states within 0.1 eV of the edge.", "A density-of-states mass is that of one band with both spins which would hold as many carriers.", "The moments are held in their order, which a real crystal may have lost at 300 K. Another order, even of nearly the same energy, can halve or double a heavy mass.", "Values are capped at 50 mₑ. A heavier mass is only rough, and the interpolation's noise can make it far too light.", "In reality an actinide's 5f bands are much changed by spin–orbit coupling and by correlation, which are left out, so the figures for any edge that is made of them are only a rough guide.", "Coordinates of k are in the reciprocal axes of the conventional cell.", "The remaining notes are on the crystal's structure and ground state.", "A partly filled 5f shell has several states in r²SCAN, and a calculation can end in one that is up to 0.1 eV per atom above the lowest, with another gap and another ranking of the magnetic orders.", "r²SCAN puts the filled 5f levels of plutonium too high and the empty ones too low, so the real gap may be much wider than r²SCAN's, as it was by 1.5 to 2 eV in our tests of three dioxides.", "With spin–orbit coupling a gap in r²SCAN is usually too narrow, so it needn't be nearer the real one than the gap without.", "r²SCAN can choose the wrong magnetic order, or give one to a crystal that really has none."], "caution": "Some of these results are doubtful; see the notes after them.", "structure": {"cell": {"a": 5.701, "b": 5.936, "c": 9.889, "alpha": 94.17, "beta": 97.6, "gamma": 104.02}, "sites": [["K", "2i", 0.1001, 0.4792, 0.7807], ["Pu", "1a", 0, 0, 0], ["Pu", "1h", 0.5, 0.5, 0.5], ["As", "2i", 0.4637, 0.0267, 0.7445], ["O", "2i", 0.1603, 0.297, 0.041], ["O", "2i", 0.1924, 0.4105, 0.423], ["O", "2i", 0.247, 0.8936, 0.1694], ["O", "2i", 0.262, 0.9512, 0.8548], ["O", "2i", 0.4071, 0.2542, 0.666], ["O", "2i", 0.414, 0.7852, 0.6334]], "relaxed_in": "r²SCAN", "starting_structure": "a guess, made by putting other elements into another crystal's structure, and relaxing or resizing it with learned potentials"}, "values": {"electron_mass_mₑ": 12, "electron_masses_by_direction_mₑ": {"at 3° from [1−1−1]": 6.2, "at 29° from b": 12, "at 28° from the normal to the bc plane": "over 50"}, "electron_density_of_states_mass_mₑ": 8.6, "effective_density_of_conduction_states_at_300_K_per_cm3": 6.3e+20, "conduction_bottom_at": "zone-boundary point k = (0, 0.5, −0.5)", "distance_to_the_next_conduction_band_of_its_spin_eV": 0.0, "distance_to_the_conduction_bottom_of_the_other_spin_eV": 0.35, "hole_mass_mₑ": 12, "hole_masses_by_direction_mₑ": {"at 5° from b": 6.7, "at 7° from [101]": 9.6, "at 24° from a": "over 50"}, "hole_density_of_states_mass_mₑ": 9.3, "effective_density_of_valence_states_at_300_K_per_cm3": 7.1e+20, "valence_top_at": "Γ", "distance_to_the_next_valence_band_of_its_spin_eV": 0.02, "distance_to_the_valence_top_of_the_other_spin_eV": 0.41}, "ground_state": {"method": "r²SCAN", "program": "dft", "energy_above_hull_meV_per_atom": 0, "magnetic_order": "ferromagnetic", "kind_of_order_is_decided_in_this_method": false}, "notes_on_the_results": {"notes": ["Electrons, whose edge lies at the zone-boundary point k = (0, 0.5, −0.5): 6.16 mₑ at 3° from [1−1−1], 12.2 at 29° from b and 90 at 28° from the normal to the bc plane, with a harmonic mean of 11.7. Their density-of-states mass, that of one band with both spins which would hold as many carriers as all their valleys do, is 8.58 mₑ. At the edge's own wavevector, the next band of its spin lies 0.13 eV higher. Among the states within 0.1 eV of the edge, that vertical distance falls to zero. The other spin's edge lies about 0.35 eV higher.", "Holes, whose edge lies at Γ: 6.66 mₑ at 5° from b, 9.62 at 7° from [101] and 160 at 24° from a, with a harmonic mean of 11.5. Their density-of-states mass, that of one band with both spins which would hold as many carriers as all their valleys do, is 9.28 mₑ. At the edge's own wavevector, the next band of its spin lies 0.13 eV lower. Among the states within 0.1 eV of the edge, that vertical distance falls to about 0.02 eV. The other spin's edge lies about 0.41 eV lower.", "HSE06 puts the valence top at zone-boundary point k = (0.5, −0.5, 0), so the holes' masses may differ from these.", "The gap of these bands, 1.52 eV, is well under HSE06's, 3.39, so their edges may be other states than the real ones, or have other shapes.", "The remaining notes are on the crystal's structure and ground state.", "The ground state's moments on plutonium are the spins alone, without the orbital moments that spin–orbit coupling brings. The real moments on plutonium, and their order, may be quite different, or they may vanish.", "The magnetic order is undecided, since the lowest states are too close to rank with confidence.", "The gap depends on the order: in r²SCAN and on the same k-points, another state, with opposed spins and no net moment, has a gap that is 0.11 eV wider."], "on_the_method": {"known_error": "We have no test on magnets or on bands as narrow as its electrons' and holes', whose masses depend strongly on the functional, and whose real carriers often hop as small polarons."}}, "run_times": {"this_property": ["r²SCAN single point with band energies, 6 runs (18 atoms, 144 k-points, spin-polarised): from 2.4 min (bands at 160 k-points) to 4.0 min (bands at 310 k-points) on 16 vCPUs (Intel Xeon), summing to 19 min.", "BoltzTraP2, band interpolation and Boltzmann transport (18 atoms, 12 bands, 516 irreducible k-points): 11 s on 4 vCPUs (AMD EPYC).", "Together these used 5.1 vCPU-hours."]}}